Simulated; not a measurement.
{"material": "amorphous SiO₂/largely crystalline HfO₂ with an oxide layer of 75% Al and 25% Ga", "family": "dipole layers between amorphous silica and largely crystalline hafnia", "design": {"dopant": "Ga", "codopant": "Al", "share": 75}, "added_cations_1e14_per_cm2": {"Al": 5.44, "Ga": 1.81}, "method": "Learned potentials made this structure. NEP89 quenched the two films, and PET-MAD relaxed them, and then, with every mass set to 25 u, melted the middle of the stack at 5000 K, held it at 3200 K for 4.5 ps, cooled it to 1400 K in 9 ps and then to 100 K, and relaxed it. r²SCAN at 500 eV (PAW, Γ point, dipole correction) then relaxed it for up to 12 steps, towards 0.12 eV/Å. Atoms tagged 0 stayed where the potentials put them, and those tagged 2 moved as one body. The undoped stacks' and crystalline oxides' values were calculated beforehand in the DFT code, with the same PAW files. A threshold shift is the vacuum step of a blank, which is the same stack with a layer of HfO₂, less this stack's.", "check_against_measurements": "This method missed its check: for six elements, differences between mean shifts were 0.32 V off, where 0.25 was allowed and predicting no change gives 0.44. That supports a large change's direction, and not its size. The other quantities are unchecked. Measured with Al alone, in other stacks: +40 mV for each 10¹⁴/cm² (Suarez-Segovia et al., IEEE Electron Device Letters), and +0.12 V for 0.56 nm of its oxide (Zheng et al., IEEE Transactions on Electron Devices, 2022). No measured shift was compared for Ga.", "limits": "There is no silicon channel, gate metal or fixed charge, and the layer was put at the interface by hand. The potentials have no explicit long-range electrostatics. PET-MAD's energies favour large dipoles more than r²SCAN's do, so it probably exaggerates differences between layers. The slab's free faces can set its gap. The melt's height is fixed by an assumed volume for each oxide, which the added thickness mostly repeats.", "note": "This is one small glass. Its step scatters from glass to glass by 0.6 to 1.2 V, depending on the layer, so only the mean of many is a prediction. A state's shares are as the DFT code divides it among the atoms, and another division would give other shares.", "zero_of_the_shifts": "The blank only adds HfO₂ to HfO₂, which should shift nothing, yet its vacuum step lies 0.26 ± 0.05 V from that of the stack with no layer, for an unknown cause. So the zero of these shifts is unsure by about that much, and those from the blank were mostly more negative than the measured ones.", "threshold_shift_of_all_cells_V": {"mean": 0.193, "standard_error": 0.076, "cells": 128, "mean_from_the_stack_with_no_layer": 0.458}, "r2SCAN": {"vacuum_step_hafnia_less_silica_eV": -1.924, "slab_gap_eV": 3.663, "highest_filled_state_shares": {"Si": 0.02, "O": 0.96, "Hf": 0.0, "Al": 0.01, "Ga": 0.01}, "lowest_empty_state_shares": {"Si": 0.0, "O": 0.42, "Hf": 0.58, "Al": 0.0, "Ga": 0.0}, "threshold_shift_V": 0.684, "largest_force_left_eV_per_angstrom": 0.084, "dopants": {"Al": {"effective_coordination_number": 4.18, "oxygen_bond_angstrom": 1.79, "share_of_its_oxygens_on_Si": 0.48, "share_of_its_oxygens_on_Hf": 0.57}, "Ga": {"effective_coordination_number": 3.01, "oxygen_bond_angstrom": 1.777, "share_of_its_oxygens_on_Si": 0.67, "share_of_its_oxygens_on_Hf": 0.33}}, "Si_O_Si_bridges": 39, "oxygens_on_one_Si": 18, "O_O_bonds": 0}, "structure_from_the_learned_potentials": {"cell_angstrom": [10.5, 10.5, 29.0], "elements": "Si Si O O O O Si Si O Si Si Si O O Si O O O O O Si Si Si O Si Si O O Si Si O Si O O O O O Si Si O O O O O O O O O O O Si O Si O O O Si O O O Si O O O O O O O O Si Si O O O O O Hf Hf Hf O O O Hf O O O O O Hf O Hf O Hf O O O O Hf O O Hf O Hf Hf Hf O O Hf Hf O Hf O O O O O Hf O O O O O Hf Hf Hf O Hf O Hf O O O O O O Hf O O O O O Hf O Hf O O O Al O O O Ga O Al O O Al Al Al Ga Al O O O", "tags": "11101110100010000010101010011111000100001110011001001010010111100110010111211111121212222121212112221222111211222212111221212112221111222222112111111111111111111111", "positions_angstrom": [[9.833, 2.172, 14.747], [8.092, 1.076, 9.465], [1.907, 5.712, 9.848], [2.651, 1.291, 7.483], [0.657, 9.19, 12.163], [7.248, 2.25, 13.203], [2.185, 9.008, 12.651], [8.625, 1.405, 6.374], [6.709, 7.1, 12.845], [2.862, 2.906, 7.414], [1.826, 6.92, 8.766], [10.411, 3.842, 6.324], [2.261, 7.779, 13.763], [6.499, 3.457, 7.647], [7.624, 4.631, 7.691], [4.256, 3.054, 6.492], [7.015, 5.874, 6.867], [8.949, 10.359, 5.951], [2.679, 9.519, 16.485], [7.37, 8.236, 5.825], [6.043, 9.701, 14.488], [3.783, 0.12, 7.521], [2.197, 4.116, 10.076], [3.461, 9.398, 6.49], [7.36, 8.452, 12.238], [7.291, 8.768, 9.032], [8.755, 1.414, 8.017], [5.329, 6.047, 15.123], [7.984, 3.649, 13.167], [7.263, 3.93, 10.442], [9.268, 3.596, 14.143], [4.512, 4.042, 12.086], [2.096, 7.242, 5.62], [6.136, 8.044, 8.142], [7.091, 1.838, 5.888], [8.932, 1.662, 16.026], [9.135, 4.276, 7.237], [0.604, 6.722, 6.108], [6.324, 7.329, 6.678], [3.176, 3.6, 8.872], [9.962, 1.093, 13.561], [10.42, 9.36, 14.954], [7.337, 2.383, 9.991], [7.843, 4.937, 9.255], [9.776, 2.42, 5.742], [7.464, 8.271, 10.612], [1.57, 8.401, 9.377], [1.421, 3.504, 6.907], [3.222, 7.095, 7.943], [8.284, 4.21, 11.685], [3.409, 7.758, 6.465], [8.639, 8.682, 8.072], [5.807, 5.999, 13.532], [4.869, 7.239, 5.956], [3.16, 8.933, 11.36], [10.0, 7.893, 5.843], [8.78, 8.806, 6.424], [1.803, 0.465, 10.247], [7.026, 10.352, 9.279], [5.73, 4.097, 10.964], [1.785, 3.7, 15.951], [4.551, 5.594, 12.653], [0.813, 3.268, 10.158], [5.224, 0.85, 7.296], [3.758, 9.966, 8.982], [2.098, 4.769, 14.835], [3.063, 3.879, 11.41], [0.204, 5.249, 5.487], [0.657, 6.54, 7.725], [2.541, 9.571, 9.989], [5.748, 2.313, 6.775], [9.333, 0.758, 10.466], [4.014, 2.773, 19.32], [5.544, 0.648, 14.883], [7.946, 2.557, 23.508], [5.883, 9.606, 19.727], [7.83, 6.134, 17.991], [5.218, 7.64, 19.367], [2.05, 9.535, 18.302], [8.766, 8.562, 13.104], [6.636, 0.841, 17.821], [2.696, 6.062, 23.501], [9.752, 8.139, 19.372], [10.388, 2.56, 23.45], [3.488, 0.457, 18.682], [7.948, 6.056, 23.503], [2.69, 9.561, 23.505], [10.342, 7.813, 21.494], [9.093, 7.809, 23.08], [0.826, 7.831, 18.118], [6.506, 9.557, 21.98], [9.276, 2.26, 19.055], [9.094, 0.806, 23.082], [8.923, 10.012, 18.933], [7.619, 4.304, 21.691], [4.021, 5.788, 18.944], [3.282, 8.11, 19.023], [3.84, 0.808, 23.08], [5.092, 0.807, 21.496], [7.621, 0.805, 21.694], [2.382, 2.182, 18.32], [5.093, 7.806, 21.494], [3.84, 7.81, 23.077], [3.842, 4.309, 23.082], [7.906, 2.476, 17.433], [2.952, 6.813, 16.311], [1.183, 2.762, 19.856], [1.257, 6.062, 21.974], [7.332, 9.378, 17.656], [9.313, 6.107, 19.374], [6.506, 6.056, 21.979], [7.62, 7.808, 21.692], [5.092, 4.308, 21.497], [10.344, 0.808, 21.495], [7.478, 7.903, 19.06], [10.389, 6.061, 23.448], [2.229, 6.338, 18.248], [6.251, 4.792, 17.592], [0.918, 0.785, 18.118], [2.37, 7.813, 21.686], [2.371, 0.812, 21.689], [0.718, 9.616, 19.95], [6.505, 2.554, 21.98], [5.293, 4.306, 19.345], [1.254, 9.562, 21.975], [6.494, 2.64, 19.799], [5.281, 1.009, 19.371], [10.384, 9.562, 23.45], [1.257, 2.561, 21.977], [2.695, 2.561, 23.506], [1.243, 5.721, 19.85], [4.898, 8.596, 14.688], [8.814, 4.297, 17.762], [6.406, 5.957, 19.886], [5.131, 9.557, 23.448], [9.093, 4.306, 23.078], [5.137, 2.557, 23.454], [5.139, 6.061, 23.454], [7.942, 9.558, 23.513], [2.371, 4.31, 21.691], [5.617, 7.928, 17.362], [10.283, 4.215, 19.26], [10.343, 4.307, 21.492], [9.084, 7.716, 15.234], [6.504, 9.665, 12.89], [6.919, 4.785, 13.843], [7.319, 9.255, 15.538], [1.846, 6.481, 14.875], [0.733, 2.577, 15.46], [1.293, 4.38, 17.519], [3.013, 2.836, 16.562], [0.434, 1.54, 10.366], [8.923, 7.998, 17.231], [4.562, 7.503, 15.957], [0.151, 6.654, 15.217], [7.838, 6.116, 15.932], [6.559, 4.843, 15.763], [5.886, 2.216, 14.306], [10.011, 9.876, 13.259], [1.74, 9.645, 15.042], [10.157, 0.742, 19.483], [4.699, 3.059, 13.327], [2.488, 10.322, 13.574], [6.562, 3.079, 15.796]]}, "structure_after_r2SCAN": {"cell_angstrom": [10.5, 10.5, 29.0], "elements": "Si Si O O O O Si Si O Si Si Si O O Si O O O O O Si Si Si O Si Si O O Si Si O Si O O O O O Si Si O O O O O O O O O O O Si O Si O O O Si O O O Si O O O O O O O O Si Si O O O O O Hf Hf Hf O O O Hf O O O O O Hf O Hf O Hf O O O O Hf O O Hf O Hf Hf Hf O O Hf Hf O Hf O O O O O Hf O O O O O Hf Hf Hf O Hf O Hf O O O O O O Hf O O O O O Hf O Hf O O O Al O O O Ga O Al O O Al Al Al Ga Al O O O", "tags": "11101110100010000010101010011111000100001110011001001010010111100110010111211111121212222121212112221222111211222212111221212112221111222222112111111111111111111111", "positions_angstrom": [[9.948, 2.285, 14.666], [8.089, 1.078, 9.461], [1.916, 5.718, 9.85], [2.651, 1.291, 7.483], [0.71, 9.29, 12.106], [7.311, 2.302, 13.214], [2.24, 9.13, 12.594], [8.625, 1.405, 6.374], [6.8, 7.189, 12.861], [2.862, 2.906, 7.414], [1.826, 6.92, 8.766], [10.411, 3.842, 6.324], [2.323, 7.923, 13.723], [6.499, 3.457, 7.647], [7.624, 4.631, 7.691], [4.256, 3.054, 6.492], [7.015, 5.874, 6.867], [8.949, 10.359, 5.951], [2.798, 9.633, 16.367], [7.37, 8.236, 5.825], [6.109, 9.807, 14.411], [3.783, 0.12, 7.521], [2.213, 4.128, 10.082], [3.461, 9.398, 6.49], [7.414, 8.529, 12.201], [7.291, 8.768, 9.032], [8.755, 1.414, 8.017], [5.41, 6.124, 15.064], [8.044, 3.698, 13.125], [7.271, 3.928, 10.424], [9.352, 3.697, 14.07], [4.543, 4.112, 12.076], [2.096, 7.242, 5.62], [6.136, 8.044, 8.142], [7.091, 1.838, 5.888], [9.07, 1.794, 15.966], [9.135, 4.276, 7.237], [0.604, 6.722, 6.108], [6.324, 7.329, 6.678], [3.176, 3.6, 8.872], [10.05, 1.209, 13.472], [10.488, 9.474, 14.879], [7.319, 2.38, 9.982], [7.843, 4.937, 9.255], [9.776, 2.42, 5.742], [7.493, 8.269, 10.595], [1.561, 8.401, 9.373], [1.421, 3.504, 6.907], [3.222, 7.095, 7.943], [8.33, 4.208, 11.632], [3.409, 7.758, 6.465], [8.639, 8.682, 8.072], [5.874, 6.068, 13.476], [4.869, 7.239, 5.956], [3.202, 8.971, 11.314], [10.0, 7.893, 5.843], [8.78, 8.806, 6.424], [1.799, 0.485, 10.199], [7.026, 10.352, 9.279], [5.752, 4.129, 10.955], [1.901, 3.834, 15.82], [4.615, 5.685, 12.594], [0.835, 3.272, 10.193], [5.224, 0.85, 7.296], [3.758, 9.966, 8.982], [2.2, 4.898, 14.695], [3.095, 3.923, 11.415], [0.204, 5.249, 5.487], [0.657, 6.54, 7.725], [2.53, 9.583, 9.959], [5.748, 2.313, 6.775], [9.326, 0.772, 10.476], [4.147, 2.948, 19.193], [5.584, 0.734, 14.842], [8.076, 2.742, 23.379], [6.004, 9.779, 19.605], [7.941, 6.302, 17.883], [5.334, 7.819, 19.25], [2.187, 9.726, 18.177], [8.83, 8.67, 13.035], [6.761, 0.987, 17.714], [2.826, 6.246, 23.373], [9.883, 8.303, 19.232], [10.518, 2.745, 23.322], [3.618, 0.641, 18.549], [8.078, 6.24, 23.374], [2.819, 9.746, 23.377], [10.471, 7.997, 21.365], [9.222, 7.994, 22.952], [0.954, 8.017, 17.99], [6.635, 9.742, 21.852], [9.416, 2.426, 18.97], [9.223, 0.991, 22.954], [9.073, 10.186, 18.77], [7.749, 4.488, 21.562], [4.137, 5.965, 18.856], [3.402, 8.284, 18.902], [3.97, 0.993, 22.952], [5.222, 0.992, 21.367], [7.751, 0.989, 21.566], [2.511, 2.375, 18.198], [5.222, 7.991, 21.365], [3.97, 7.994, 22.949], [3.972, 4.494, 22.954], [8.035, 2.617, 17.365], [3.056, 6.92, 16.212], [1.318, 2.942, 19.739], [1.386, 6.246, 21.846], [7.463, 9.539, 17.537], [9.443, 6.278, 19.249], [6.636, 6.24, 21.851], [7.75, 7.993, 21.564], [5.222, 4.492, 21.369], [10.473, 0.993, 21.366], [7.621, 8.086, 18.957], [10.518, 6.246, 23.319], [2.356, 6.527, 18.147], [6.357, 4.96, 17.489], [1.055, 0.973, 17.982], [2.5, 7.997, 21.558], [2.501, 0.996, 21.561], [0.843, 9.802, 19.823], [6.635, 2.739, 21.852], [5.41, 4.486, 19.227], [1.383, 9.746, 21.847], [6.631, 2.82, 19.662], [5.406, 1.181, 19.244], [10.514, 9.746, 23.322], [1.386, 2.745, 21.849], [2.824, 2.746, 23.378], [1.364, 5.897, 19.726], [4.985, 8.679, 14.594], [8.913, 4.452, 17.668], [6.537, 6.138, 19.76], [5.26, 9.742, 23.32], [9.223, 4.49, 22.95], [5.266, 2.742, 23.326], [5.268, 6.246, 23.325], [8.071, 9.742, 23.385], [2.5, 4.495, 21.562], [5.745, 8.042, 17.252], [10.404, 4.39, 19.134], [10.472, 4.491, 21.364], [9.171, 7.806, 15.117], [6.566, 9.765, 12.813], [6.985, 4.852, 13.776], [7.404, 9.384, 15.433], [1.931, 6.597, 14.788], [0.866, 2.694, 15.336], [1.402, 4.515, 17.392], [3.152, 3.006, 16.434], [0.432, 1.547, 10.358], [9.026, 8.126, 17.11], [4.671, 7.595, 15.865], [0.243, 6.761, 15.149], [7.94, 6.227, 15.816], [6.671, 4.949, 15.683], [5.935, 2.309, 14.298], [10.065, 9.989, 13.186], [1.809, 9.752, 14.953], [10.301, 0.908, 19.341], [4.75, 3.166, 13.343], [2.546, 10.459, 13.487], [6.663, 3.184, 15.762]]}, "run_times": ["melt and quench of 2 cells with the learned potential PET-MAD, 64 runs (164 atoms): 2,020 to 6,448 s each on 4 vCPUs (AMD EPYC, Intel Xeon).", "r²SCAN relaxation, 128 runs (164 atoms): 102 to 666 s each on 16 vCPUs (AMD EPYC, Intel Xeon).", "HSE06 single point, 4 runs (164 atoms): 408 to 1,128 s each on 16 vCPUs (AMD EPYC, Intel Xeon)."]}